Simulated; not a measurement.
{"formula": "MnPd14Sn", "space_group": "P4/mmm", "property": "Bader charges", "method": {"name": "r²SCAN, with Bader's analysis of the density", "program": "our DFT code", "known_error": "In our tests on over 100 crystals, our DFT code's and VASP's mean charges of an element differed by 0.01 e in the median, and by about 0.3 e at most, in perchlorates, where our DFT code's match a calculation with all the electrons."}, "notes": ["Sites are numbered by element in the order of the structure's list, and are given only where an element's atoms differ by 0.05 e or more.", "A Bader charge is not an oxidation state: in a salt it's usually smaller, and in an alloy it also counts how the atoms share the space.", "Our own script averages the atoms' charges, and gives any maximum of the density on a bond between two like atoms of a non-metal or metalloid to those atoms.", "Electrons between the atoms, as in an electride, count as an atom's unless the density has a maximum there.", "The values leave out spin–orbit coupling.", "The remaining notes are on the crystal's structure and ground state.", "r²SCAN can give a metal moments that are too large, or that the real one lacks, and can choose the wrong order."], "caution": "The crystal's structure or ground state is in some doubt; see the notes after the results.", "structure": {"cell": {"a": 5.573, "c": 7.817}, "sites": [["Mn", "1a", 0, 0, 0], ["Pd", "1b", 0, 0, 0.5], ["Pd", "1d", 0.5, 0.5, 0.5], ["Pd", "2e", 0, 0.5, 0.5], ["Pd", "2f", 0, 0.5, 0], ["Pd", "8r", 0.2485, 0.2485, 0.2487], ["Sn", "1c", 0.5, 0.5, 0]], "relaxed_in": "r²SCAN", "starting_structure": "a calculated one from the Alexandria database"}, "values": {"mean_charges_e": {"Mn": 0.98, "Pd": -0.14, "Sn": 0.94}, "charges_of_unlike_sites_e": {"Pd1": -0.03, "Pd2": -0.03, "Pd3": -0.04, "Pd4": -0.26, "Pd5": -0.16}, "mean_basin_volumes_Å3": {"Mn": 10.9, "Pd": 15.5, "Sn": 14.6}}, "ground_state": {"method": "r²SCAN", "program": "our DFT code", "energy_above_hull_meV_per_atom": 11, "magnetic_order": "ferromagnetic", "kind_of_order_is_decided_in_this_method": false}, "notes_on_the_results": {"notes": ["The remaining notes are on the crystal's structure and ground state.", "The magnetic order is undecided, since the lowest states are too close to rank with confidence."]}, "run_times": {"this_property": ["Our DFT code, r²SCAN single point with Bader charges (16 atoms, 864 k-points, spin-polarised): 84 s on 16 vCPUs (AMD EPYC)."]}}